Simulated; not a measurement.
{"formula": "C7H10N6O8S", "space_group": "P-1", "property": "refractive index and optical absorption", "method": {"name": "r²SCAN+rVV10 by independent particles, moved to HSE06's gap, without excitons, local fields, phonons or spin–orbit coupling", "program": "dft", "known_error": "In our tests on three crystals of molecules or rare-gas atoms the refractive index was 6 to 9% too high, partly because their relaxed cells are denser than the measured ones."}, "notes": ["Local fields, which are strong in a molecule or a molecular ion, would lower the index most along its bonds, and can halve the birefringence, though they hardly changed a carbonate's.", "The onsets rest on HSE06's gap, which is too narrow in such crystals, and leave out excitons, which lower a real edge and so take back much of that error, or reverse it. In our two tests, that gap lay 0.3 and 0.4 eV above the measured edge of absorption.", "Coordinates of k are in the reciprocal axes of the conventional cell."], "caution": "The crystal's structure or ground state is in some doubt; see the notes after the results.", "structure": {"cell": {"a": 6.876, "b": 9.791, "c": 9.958, "alpha": 94.56, "beta": 102.69, "gamma": 110.07}, "sites": [["C", "2i", -0.0033, 0.0122, 0.2172], ["C", "2i", 0.0057, 0.2254, 0.7272], ["C", "2i", 0.0736, 0.1403, 0.8179], ["C", "2i", 0.1364, 0.8437, 0.4002], ["C", "2i", 0.1392, 0.0813, 0.3451], ["C", "2i", 0.2241, 0.0031, 0.4461], ["C", "2i", 0.3767, 0.7987, 0.1285], ["H", "2i", 0.0624, 0.9233, 0.853], ["H", "2i", 0.0707, 0.3446, 0.7544], ["H", "2i", 0.2635, 0.5349, 0.0961], ["H", "2i", 0.2435, 0.534, 0.2618], ["H", "2i", 0.3036, 0.5631, 0.6344], ["H", "2i", 0.3475, 0.6199, 0.7923], ["H", "2i", 0.4168, 1.008, 0.1016], ["H", "2i", 0.4657, 0.5196, 0.2247], ["H", "2i", 0.4414, 0.0085, 0.7352], ["H", "2i", 0.4696, 0.2279, 0.6752], ["O", "2i", 0.1639, 0.3041, 0.279], ["O", "2i", 0.1912, 0.6291, 0.4416], ["O", "2i", 0.2556, 0.795, 0.6189], ["O", "2i", 0.2634, 0.1371, 0.0373], ["O", "2i", 0.3026, 0.349, 0.9732], ["O", "2i", 0.2947, 0.3046, 0.4974], ["O", "2i", 0.34, 0.5384, 0.7266], ["O", "2i", 0.3637, 0.0643, 0.5575], ["N", "2i", 0.199, 0.7515, 0.4922], ["N", "2i", 0.2047, 0.2398, 0.3763], ["N", "2i", 0.2225, 0.2134, 0.9508], ["N", "2i", 0.3479, 0.5679, 0.2006], ["N", "2i", 0.4455, 0.7221, 0.2236], ["N", "2i", 0.4647, 0.9446, 0.1662], ["S", "2i", 0.1991, 0.7144, 0.9728]], "relaxed_in": "r²SCAN+rVV10", "starting_structure": "a measured one from the Crystallography Open Database"}, "values": {"refractive_index_at_long_wavelengths": 1.92, "electronic_permittivity": 3.67, "refractive_index_at_589_nm": 2.05, "refractive_index_at_589_nm_by_polarisation": {"at 23° from a": 1.58, "at 8° from b": 2.16, "at 37° from c": 2.33}, "birefringence_at_long_wavelengths": 0.601, "birefringence_at_589_nm": 0.753, "abbe_number": null, "onset_of_direct_absorption_at_1_per_μm_eV": 2.68, "onset_above_band_gap_eV": 0.06, "onset_of_direct_absorption_at_10_per_μm_eV": 2.95, "direct_absorption_at_589_nm_per_μm": 0, "efficiency_of_an_ideal_solar_cell_0.5_μm_thick_by_direct_absorption_percent": 8.7}, "ground_state": {"method": "r²SCAN+rVV10", "program": "dft", "energy_above_hull_meV_per_atom": 467, "magnetic_order": "none"}, "notes_on_the_results": {"notes": ["Every transition is moved up by 0.88 eV, which makes the least direct gap 2.64 eV, as in HSE06. That is also its band gap, to within 0.02 eV.", "The transition across r²SCAN+rVV10's least direct gap, at a point near k = (−0.3, 0.54, 0.23), is forbidden or nearly so: its Kane energy 2|p|²/m is under 0.01 eV. The first transition at that point whose mean Kane energy is 1 eV or more lies 2.89 eV higher.", "Some polarisation reaches 1 per μm at 2.66 eV, and at 2.79 eV all of them do, a spread of 0.13 eV. The first polarisation lies at 45° from c and the last at 28° from a, 86° apart. In between, the strongest absorption falls back to 1.7 per μm, at 2.76 eV.", "Up to 10 eV, the mean ε₂, smoothed by 0.1 eV, has peaks of 4.4 at 3.5 eV, 5.2 at 5.6 eV and 1.4 at 8.2 eV.", "The mean index rises by 0.1766 from 656 to 486 nm, for an Abbe number of 6.0, which doesn't count, since the crystal absorbs at or near those wavelengths.", "Sunlight (AM1.5G) offers 4.8 mA/cm² above the band gap of 2.62 eV, of which a film 500 nm thick on a mirror, with no reflection at its front, absorbs 4.1. With only the radiative loss of a perfect absorber with that gap, a film's efficiency would be 8.7%.", "The remaining notes are on the crystal's structure and ground state.", "Its volume ends 7% smaller than in the measured structure from which it began. The calculation leaves out thermal and zero-point expansion.", "In our tests on crystals of molecules, so narrow a gap in r²SCAN+rVV10 was typically 25 to 40% narrower than HSE06's, which may itself be too narrow."]}, "run_times": {"this_property": ["HSE06 single point with band energies (64 atoms, 18 k-points, bands at 8 k-points): 54 s on 32 vCPUs (Intel Xeon).", "r²SCAN+rVV10 single point with independent-particle optics (64 atoms, 36 k-points, 272 bands, k·p interpolation between the k-points): 89 s on 16 vCPUs (Intel Xeon).", "r²SCAN+rVV10 single point with independent-particle optics (64 atoms, 36 k-points, 1 k-point for the optics, 82 empty bands): 63 s on 16 vCPUs (Intel Xeon).", "Together these used 69 vCPU-minutes."]}}